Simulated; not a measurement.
{"film": "Ni", "face": "Ni(111)", "precursor": "Ni(CH2CHCH2)2", "co_reactants": ["CH3CH2OH"], "about": "A calculated cycle of thermal atomic layer deposition (ALD), in growth on one face of the film itself, so it says nothing of nucleation on another material. Its values are calculated, and use a measurement only where they say so. The precursor and the process may never have been tried, and volatility wasn't calculated. * marks an adsorbed species, (g) a gas and (s) a solid. Formulas show which atoms are joined, and no multiple bonds.", "caveat": "In rev-vdW-DF2's tests of this slab with Cl, CO and an adatom, a finer k-mesh than the energies' moved an energy of adsorption by up to 0.01 eV (0.8%), a wider cell (where the site was the same) by 0.007 eV (0.4%), and more held layers by 0.01 eV (0.6%), where the percentages are of those energies' mean size. r²SCAN+rVV10 makes the clean slab a stronger magnet than rev-vdW-DF2 does (0.81 μB an atom against 0.65), and can stand apart on it: counted from CH₄ and H₂, it puts a C atom 0.48 eV higher, against at most 0.13 on the pure metals without spin.", "series": ["Thermal ALD on Ni(111) with CH3CH2OH, in which the metal's precursor changes", "Thermal ALD on Ni(111) from Ni(CH2CHCH2)2, in which the co-reactant changes", "Thermal ALD from Ni(CH2CHCH2)2 and CH3CH2OH, in which the film or its face changes"], "conditions": "Ni(CH2CHCH2)2 at 10 Pa for 2 s, then CH3CH2OH at 100 Pa for 10 s, each followed by 5 s in vacuum.", "method": {"slab": "The slab was cut from the crystal at rev-vdW-DF2's lattice (a = 3.497 Å), and is 6.1 Å thick, with its lowest 50% of atoms held. It's a magnet in rev-vdW-DF2, with up to 0.7 μB on an atom, and the learned potentials that proposed its structures take no spin.", "dft": "Plane-wave PAW DFT in our DFT code. Each adsorbed fragment and each step was calculated alone on a slab about 11 to 14 Å wide. Learned potentials proposed poses and paths, and rev-vdW-DF2 gave the structures and the adsorbates' harmonic vibrations. r²SCAN+rVV10, optB88-vdW and RPBE are single points on those. optB88-vdW is close kin to rev-vdW-DF2, so their agreement shows little. RPBE has no dispersion, and can leave a molecule unbound on those structures, which acts as a false barrier to its landing, so its kinetics means little for bulky precursors.", "network": "The steps were listed by rule: the loss of each ligand, the scissions of small fragments, chosen transfers of H and of ligands, and the ways to volatile products. A step outside that list may be faster. A metal complex or silane that any of our cycles doses is taken only in the pose in which it lands, even where a step makes it on the face. Some have a form that is lower by 0.2 to about 2 eV, so such a step can be far too slow. A larger ligand breaks down only by the one or two routes that a rough search with the learned potential PET-MAD found easiest, and takes H in one order. That choice matters: for one Ru precursor, adding other cycles' carbon fragments cut the growth 7 to 600 times, and the precursor's own deposition thousands of times.", "rates": "Harmonic transition-state theory, on the adsorbates' own modes less a saddle's lowest, with those under 50 cm⁻¹ raised to that, and ideal gases with their full entropy. There's no tunnelling, and equivalent paths count once. Diffusion and a molecule's landing in its adsorbed state are assumed to have no barrier. An atom joins or leaves a solid, with no barrier, as a bare adatom. On a flat face a lone one usually lies well above the solid, so the last ligand may leave more easily at a real step or island. A metal atom can also do so with one of the face's O, as at a kink, and in a further run with one halogen. Either can give etching, which may or may not be real. Where DFT's layers of a compound film's own elements, or of Al or Zn, gather into islands, atoms also pass straight between those and the solids, which can speed etching as well as growth, though a step's values are a lone adatom's. Other atoms first have to leave theirs.", "simulation": "Our own mean-field rate equations, with 15 sites a nm² and nothing fitted to measurements, ran from the clean face for up to 100 cycles. Residues can go on building up for thousands, so even a growth that isn't marked as still changing may later fall, or stop. By-products never return, one with a metal, Si or B but no C or H leaves no faster than its vapour pressure in that functional allows (where it isn't also a reactant, and the calculated solids and 100 Pa of O2 can make it up; RPBE's is often many powers of ten above the others', and can give false etching), and the face keeps its structure. In a cycle, residues stay on top and block the face, and a solid that their chemical potentials favour is only noted. The precursor was also run by itself, on the steps that all its cycles on this face share, and once more with its metal's carbides, nitrides, oxides and phosphides free to grow and one atomic layer of the film within reach. Any carbon of its own can also become graphite, with no barrier, in a third such run, and in no other. In those three its own O, and its N except on a nitride, are crowded as its other fragments are. No other solid has a surface of its own, so the model can miss the growth of an oxide that ends a real window. The cycles ended sooner only where they repeated exactly, or were very slow to integrate. Any others are marked as still changing if their deposit varied by over 5% plus 0.005 atoms a nm² in the last 30, unless they swing. A swing's mean can depend on the time steps. Bare foreign adatoms that are under 1e-20 a site name no solid, unless the face also holds islands of them, or bare carbon chains.", "crowding": "A fragment's binding weakens as in DFT's layers of it, or of one with the same two or more atoms other than H, and steeply beyond the densest, which a small cell can make too sharp for a large ligand. Any other, and NH3, is raised by the layer's spreading pressure times its van der Waals footprint, and if it's volatile by at most its binding. Any attraction in DFT's layers is left out, unless single atoms gather into islands. A gas with a calculated vapour pressure counts as volatile above 1e-4 Pa, a sharp switch that can itself start or stop the growth. Only this cycle's own layers lend their curves, so another cycle on this face may crowd the same fragment differently. A molecule that may lie on top of the layer takes almost no room, so one that evaporates slowly can pile up past a layer. A metal complex's saddle is raised as its reactants are, and any other by the mean of its two sides. There are no hydrogen bonds between unlike species, so NH3 and H2O are hindered too much. In 5678 of our rev-vdW-DF2 calculations of a fragment or a saddle in a layer of another, made after this rule was chosen, the mean rise was 0.52 eV, and 0.80 eV by this rule, whose mean error was 0.50 eV (77% of the rises' mean size). 40% of those layers were of O, CO, Cl or F, and 75% on pure metals. A full layer can jam, since a step's products need their whole size in it, which can give a false lack of growth. Growth can be very sensitive to those sizes: making one residue 7% smaller cut one cycle's a hundredfold, and giving fragments that differ only in H their own sizes, in place of one, moved some onsets by over 200 K, in several functionals alike. The model also assumes that H crowds only H, that bare metal atoms crowd only each other, that a co-reactant's own O, N, halogen, Si, B, Al or Zn species crowd only each other (but for O beside a halide or oxide precursor), and that all the rest crowd each other. In DFT's layers those groups do crowd each other. The assumption stands in for a real layer's defects and for reactions on top of it, so the groups' amounts can add up to more than a real face holds. One further run has a single group. Where a layer was calculated in two cells, and its lone fragment binds more strongly in the wider one than in the narrower, that gain is left out, as is any smaller repulsion."}, "checks_against_measurements": ["This model missed our pass mark against published processes (70% of each outcome right, and temperatures within 50 K, better than guessing their median and 75% in order). So did an earlier version, whose cases guided its changes. It ran at its own doses, on flat faces, and is fitted to no case, but wasn't built blind to any. Growth counted, self-limited or not, at any temperature that the paper tried, unless one foreign solid stayed favoured. The figures are rev-vdW-DF2's. Its new cases are too few for a pass. Of 6 processes that grew the metal, it grew it in 3, but all of those are just old cases with one more dose. In 6 that grew an oxide or a nitride, it grew no metal, but nothing else either. For 7 precursors, its temperatures of decomposition were a mean 219 K from the published ones (42% of the absolute temperature; +162 K with its sign), or 120 K (23%; +40 K) if their carbon can become graphite, against 85 K for guessing their median. Many of the published ones are only upper bounds, and one is disputed. On the old cases, which are no test of the changes, it grew the metal in 19 of the 24 that did (RPBE in 4, and rev-vdW-DF2 in 2 if every adsorbate crowds every other), and wrongly in 3 of the 11 that didn't. It was off by 78 K (16%; +58 K) in 18 lowest reported temperatures of growth, against 47 K for guessing, and by 267 K (50%; +255 K) in 8 of decomposition, or 126 K (24%; +37 K) with graphite, against 86 K. Temperatures outside 50 to 650 °C count as those ends, and without graphite 9 of the 15 precursors didn't decompose below 650 °C. Most of the processes that grew the metal burn the ligands of Ru, Rh or Ir, and none confirms the model's growth from a chloride, or of a silicide or an aluminide.", "The model also missed our pass mark on published processes for Co, Cu, Ni, Pt, W and four nitrides, with no silicide or aluminide among them. They were listed beforehand, but the model was then changed after runs on closely related cycles, and a few weren't calculated. In rev-vdW-DF2 it grew the metal in 13 of 15 that did (7 if every adsorbate crowds every other, and 4 in RPBE), though two of those were only a Cu precursor's own decomposition. The count stayed at 13 until more of nitrogen's steps were added, which made it 14, but that came after these results had been seen, so the gain is no test. It grew the metal in just 2 of 12 more that had been set aside as poorer tests. It grew a conducting nitride in 2 of 10 that did, and only from 450 °C. Of 28 that gave an oxide, another nitride or nothing, it wrongly grew the conductor in 11 (4 with that crowding), and nothing in 14. With O₂ or O₃ as the only co-reactant, all 12 processes of Co, Cu, Ni and W really gave oxides, but it gave the metal in 7. It was off by a mean 122 K (23% of the absolute temperature; +89 K with its sign) in 11 lowest reported temperatures of growth, most of all on the nitrides, against 79 K for guessing their median. In 11 temperatures of decomposition, many only bounds and none on Cu or Ni, it was off by 264 K (51%; +264 K), or 135 K (26%; +84 K) with graphite, against 66 K. Those figures count as 650 °C the 2 that didn't grow below that, and the 7 that didn't decompose (1 with graphite).", "Against the tabulated enthalpies of 26 whole reactions of 12 precursors (halides, carbonyls and RuO₄), for each molecule of precursor, the mean absolute error was 1.57 eV (47% of the mean size) in rev-vdW-DF2, 1.59 (47%) in r²SCAN+rVV10, 1.94 (57%) in optB88-vdW and 1.76 (52%) in RPBE. Every one was too far uphill in every method, so the methods' spread doesn't show this error. VASP repeated three of them in all but RPBE, and was a further 0.05 to 0.36 eV uphill (2% to 13% of the error). In rev-vdW-DF2, 93 differences between them of over 0.3 eV (5.1 on average) were 15% off, and 95% had the right sign. So rev-vdW-DF2 missed our pass mark (0.5 eV and 15%). For 3 that burn two precursors' ligands, the mean absolute error was 5.53 eV (8.9% of the mean size) in rev-vdW-DF2, 4.46 (7.1%) in r²SCAN+rVV10, 5.67 (9.1%) in optB88-vdW and 4.88 (7.8%) in RPBE. So rev-vdW-DF2 missed our pass mark (the same).", "Against 15 barriers of small molecules on Ru, Rh, Ir and NiAl, derived from measurements (three are those of functionals that match molecular beams, one of them RPBE), the mean absolute error was 0.41 eV (46% of the mean size) in rev-vdW-DF2, 0.50 (55%) in r²SCAN+rVV10, 0.35 (39%) in optB88-vdW and 0.16 (18%) in RPBE. On average rev-vdW-DF2 put the 7 from the gas 0.56 eV (77%) too low, the 5 splittings on the surface 0.29 eV (31%) too low and the 3 recombinations 0.28 eV (22%) too high. In rev-vdW-DF2, 29 differences between them of over 0.2 eV (0.87 on average) were 58% off, and 86% had the right sign. So rev-vdW-DF2 missed our pass mark (0.2 eV and 25%, with differences under 50% off and 85% right in sign). RPBE met it. Trends between faces are barely tested. No measured case had a halogen, a precursor or a large ligand, or was on Mo or a silicide.", "Against 9 binding energies of H, O and small molecules on Ru, Rh and Ir, derived from measurements, the mean absolute error was 0.33 eV (29% of the mean size) in rev-vdW-DF2, 0.49 (43%) in r²SCAN+rVV10, 0.33 (29%) in optB88-vdW and 0.29 (25%) in RPBE. In rev-vdW-DF2, all of them were too strong. RPBE's error is mostly that of NH₃ and two alkanes, which it binds too weakly or not at all. In rev-vdW-DF2, 7 differences between them of over 0.2 eV (0.61 on average) were 25% off, and 100% had the right sign. So rev-vdW-DF2 missed our pass mark (0.2 eV and 25%, with differences under 50% off and 85% right in sign). Trends between faces are barely tested. No measured case had a halogen, a precursor or a large ligand, or was on Mo or a compound."], "this_network": {"fragments": 51, "steps": {"with a saddle": 78}, "layers": 11}, "how_steps_are_given": "Each functional's list is the reaction energy and the barrier (electronic, in eV), and log10 of the rate constant per second at 200, 300 and 400 °C. All are for the bare face, and count from reactants that lie apart, so crowding changes them. A rate is the constant times each reactant's coverage, and a landing's is for one site at its dose's pressure. The bonds and the prefactor are rev-vdW-DF2's, and the prefactor goes with the electronic barrier at 300 °C. The lists of fastest steps rank only scissions, chosen transfers and desorption, and not additions or most other reverse steps, which may be faster.", "cycle": {"simulation": "rev-vdW-DF2's at 225 °C", "outcome": "unlimited growth, with solid C favoured", "its last cycle's balance for each Ni atom, to two figures, without traces but with side reactions, which an endless supply of gas can make huge": "Ni(CH2CHCH2)2(g) → Ni(s) + 3 C2H2(g) + 2 H2(g)", "doubt": "For its gases to leave at 225 °C, the model's crowding has to weaken their binding: C2H2's by at least 1.0 eV. On a real face they may stay, or react in another way.", "route": "One closed route along that cycle's net flows, for one unit of Ni. Others run beside it, so its net reaction needn't be the balance. On balance this route takes up no CH3CH2OH.", "net": {"reaction": "Ni(CH2CHCH2)2(g) → Ni(s) + 3 C2H2(g) + 2 H2(g)", "electronic energy, and free energy at 200, 300 and 400 °C with each gas at 1 bar, in eV": {"rev-vdW-DF2": [6.2, 2.86, 2.29, 1.71], "r²SCAN+rVV10": [6.66, 3.32, 2.75, 2.17], "optB88-vdW": [6.02, 2.68, 2.11, 1.53], "RPBE": [5.85, 2.51, 1.94, 1.36]}, "agreement": "The functionals agree on the sign at 300 °C, where they differ by up to 0.81 eV, or 36% of its mean size.", "by_other_methods": {"about": "Enthalpy at 298 K, partly from measurement. The gases and the solid's free atoms are in each method, in Gaussians, with rev-vdW-DF2's vibrations. The atoms condense by their elements' measured enthalpies of sublimation (CRC Handbook, 2000), and a compound forms from its elements in rev-vdW-DF2. It has no spin–orbit coupling, whose lowering of a heavy atom would put deposition further downhill. No rate or simulation uses it. Against the tabulated enthalpies of 12 reductions of gaseous halides and oxides by H₂, the mean absolute error was 0.46 eV (20% of the mean size) in ωB97M-V, 0.55 (23%) in ωB97M(2) and 0.35 (15%) in CCSD(T). So ωB97M-V missed our pass mark (0.5 eV and 15%). On the 26 reactions by which the slabs' methods were checked, the mean absolute error was 0.72 eV (21% of the mean size) in ωB97M-V, 0.85 (25%) in ωB97M(2) and 0.32 (9.4%) in CCSD(T). On the 3 that burn ligands, the mean absolute error was 1.68 eV (2.7% of the mean size) in ωB97M-V, 1.68 (2.7%) in ωB97M(2) and 0.32 (2.1%) in CCSD(T) (on the 1 that gave a value). No scored case had Rh or Ir. The double hybrid ωB97M(2) can break down on Ni and Co complexes: it gives 4.0 eV for Ni(CO)4 → Ni + 4 CO, over twice CCSD(T)'s 1.9. No scored case had Co.", "enthalpy_at_25_°C_eV": {"CCSD(T)": 5.37, "ωB97M-V": 4.76, "ωB97M(2)": 6.44}}}, "doses": [{"dose": "Ni(CH2CHCH2)2", "sum": "Ni(CH2CHCH2)2(g) → Ni(s) + 3 C2H2(g) + 2 H2(g)", "steps": [{"step": "Ni(CH2CHCH2)2(g) → Ni(CH2CHCH2)2*", "rev-vdW-DF2": [-2.07, 0.0, 3.8, 3.8, 3.8], "r²SCAN+rVV10": [-2.34, 0.0, 3.8, 3.8, 3.8], "optB88-vdW": [-1.94, 0.0, 3.8, 3.8, 3.8], "RPBE": [-0.03, 0.0, -0.3, -0.4, -0.4]}, {"step": "Ni(CH2CHCH2)2* → Ni(CH2CHCH2)(CH2CHCH)* + H*", "rev-vdW-DF2": [-0.48, 0.53, 8.9, 9.7, 10.3], "r²SCAN+rVV10": [-0.52, 0.54, 8.9, 9.7, 10.3], "optB88-vdW": [-0.47, 0.57, 8.6, 9.4, 10.0], "RPBE": [-0.61, 0.6, 8.2, 9.2, 9.8], "bonds_at_the_saddle": "C–H 1.74 Å", "log10_prefactor": 14.4}, {"step": "Ni(CH2CHCH2)(CH2CHCH)* → Ni(CH2CHCH2)* + CH2CHCH*", "rev-vdW-DF2": [0.31, 0.48, 7.5, 8.3, 8.9], "r²SCAN+rVV10": [0.43, 0.43, 8.3, 8.9, 9.4], "optB88-vdW": [0.3, 0.52, 7.1, 7.9, 8.6], "RPBE": [0.16, 0.76, 4.6, 5.9, 6.8], "bonds_at_the_saddle": "Ni–C 3.12 Å", "log10_prefactor": 12.5}, {"step": "Ni(CH2CHCH2)* → Ni* + CH2CHCH2*", "rev-vdW-DF2": [0.11, 0.42, 7.8, 8.5, 9.0], "r²SCAN+rVV10": [-0.05, 0.32, 8.9, 9.4, 9.8], "optB88-vdW": [0.26, 0.46, 7.4, 8.1, 8.7], "RPBE": [0.72, 0.9, 2.7, 4.3, 5.4], "bonds_at_the_saddle": "Ni–C 2.65 Å", "log10_prefactor": 12.2}, {"step": "CH2CHCH2* → CH2CHCH* + H*", "rev-vdW-DF2": [0.0, 0.55, 8.3, 9.1, 9.7], "r²SCAN+rVV10": [0.01, 0.59, 7.9, 8.8, 9.4], "optB88-vdW": [0.04, 0.6, 7.8, 8.7, 9.4], "RPBE": [0.07, 0.62, 7.5, 8.5, 9.2], "bonds_at_the_saddle": "C–H 1.75 Å", "log10_prefactor": 14.0}, {"step": "CH2CHCH* → CHCHCH* + H*", "times": "2", "rev-vdW-DF2": [-0.13, 0.45, 9.5, 10.1, 10.6], "r²SCAN+rVV10": [-0.06, 0.5, 8.9, 9.7, 10.3], "optB88-vdW": [-0.11, 0.49, 9.0, 9.8, 10.3], "RPBE": [-0.05, 0.51, 8.8, 9.6, 10.2], "bonds_at_the_saddle": "C–H 1.70 Å", "log10_prefactor": 14.1}, {"step": "CHCHCH* → C2H2* + CH*", "times": "2", "rev-vdW-DF2": [-0.28, 0.75, 5.2, 6.6, 7.6], "r²SCAN+rVV10": [-0.17, 0.81, 4.7, 6.1, 7.1], "optB88-vdW": [-0.23, 0.83, 4.5, 6.0, 7.0], "RPBE": [-0.25, 0.81, 4.7, 6.1, 7.2], "bonds_at_the_saddle": "C–C 1.98 Å", "log10_prefactor": 13.2}, {"step": "2 CH* → C2H2*", "rev-vdW-DF2": [-0.32, 0.75, 5.0, 6.5, 7.4], "r²SCAN+rVV10": [-0.52, 0.66, 6.0, 7.3, 8.1], "optB88-vdW": [-0.28, 0.78, 4.6, 6.1, 7.2], "RPBE": [-0.31, 0.78, 4.7, 6.2, 7.2], "bonds_at_the_saddle": "C–C 1.90 Å", "log10_prefactor": 13.0}, {"step": "C2H2* → C2H2(g)", "times": "3", "rev-vdW-DF2": [2.83, 2.83, -12.8, -7.6, -4.0], "r²SCAN+rVV10": [2.99, 2.99, -14.6, -9.1, -5.3], "optB88-vdW": [2.65, 2.65, -10.9, -6.1, -2.7], "RPBE": [1.99, 1.99, -3.9, -0.3, 2.2], "log10_prefactor": 17.2}, {"step": "2 H* → H2*, with no saddle by assumption", "times": "2", "note": "Many starts of H2* fell apart as they relaxed on the learned potential PET-MAD, so the simulation lets it split and rejoin with no saddle, beside any path that has one. DFT didn't test that.", "reaction_energy_eV": {"rev-vdW-DF2": 0.82, "r²SCAN+rVV10": 0.85, "optB88-vdW": 0.79, "RPBE": 0.76}}, {"step": "H2* → H2(g)", "times": "2", "rev-vdW-DF2": [0.26, 0.26, 11.8, 12.2, 12.4], "r²SCAN+rVV10": [0.35, 0.35, 10.9, 11.4, 11.7], "optB88-vdW": [0.2, 0.2, 12.5, 12.7, 12.9], "RPBE": [0.0, 0.0, 13.0, 13.1, 13.1], "log10_prefactor": 14.4}, {"step": "Ni* → Ni(s)", "reaction_energy_eV": {"rev-vdW-DF2": -1.17, "r²SCAN+rVV10": -1.26, "optB88-vdW": -1.11, "RPBE": -1.05}}]}]}, "competing_reactions": {"fastest_steps_of_each_reactant_and_ligand": {"Ni(CH2CHCH2)2*": [{"step": "Ni(CH2CHCH2)2* → Ni(CH2CHCH2)* + CH2CHCH2*", "note": "Its top is the highest of several saddles.", "rev-vdW-DF2": [-0.16, 0.36, 9.3, 10.0, 10.5], "r²SCAN+rVV10": [-0.11, 0.38, 9.1, 9.8, 10.3], "optB88-vdW": [-0.21, 0.27, 10.2, 10.7, 11.1], "RPBE": [-0.51, 0.33, 9.6, 10.3, 10.7], "bonds_at_the_saddle": "Ni–C 3.30 Å", "log10_prefactor": 13.1}, {"step": "Ni(CH2CHCH2)2* → Ni(CH2CHCH2)(CH2CHCH)* + H*", "values": "as above"}, {"step": "Ni(CH2CHCH2)2* + H* → Ni(CH2CHCH2)* + CH3CHCH2*", "note": "Its top is the highest of several saddles.", "rev-vdW-DF2": [0.09, 1.1, 1.6, 3.6, 5.1], "r²SCAN+rVV10": [0.2, 1.1, 1.6, 3.7, 5.2], "optB88-vdW": [-0.09, 1.1, 1.6, 3.7, 5.2], "RPBE": [-0.59, 1.1, 1.6, 3.7, 5.2], "bonds_at_the_saddle": "Ni–C 2.07 Å, C–H 1.51 Å", "log10_prefactor": 13.4}, {"step": "Ni(CH2CHCH2)2* → Ni(CH2CHCH2)2(g)", "rev-vdW-DF2": [2.07, 2.07, -4.6, -0.7, 2.0], "r²SCAN+rVV10": [2.34, 2.34, -7.5, -3.1, 0.0], "optB88-vdW": [1.94, 1.94, -3.2, 0.5, 3.0], "RPBE": [0.03, 0.03, 13.0, 13.1, 13.1], "log10_prefactor": 17.6}], "CH3CH2OH*": [{"step": "CH3CH2OH* → CH3CH2OH(g)", "rev-vdW-DF2": [0.65, 0.65, 9.9, 10.9, 11.6], "r²SCAN+rVV10": [0.83, 0.83, 8.0, 9.4, 10.3], "optB88-vdW": [0.73, 0.73, 9.1, 10.3, 11.1], "RPBE": [-0.07, 0.0, 13.0, 13.1, 13.1], "log10_prefactor": 16.7}, {"step": "CH3CH2OH* → CH3CHOH* + H*", "rev-vdW-DF2": [0.07, 0.77, 6.4, 7.5, 8.3], "r²SCAN+rVV10": [0.12, 0.95, 4.4, 5.9, 6.9], "optB88-vdW": [0.15, 0.87, 5.3, 6.6, 7.6], "RPBE": [0.38, 0.88, 5.2, 6.5, 7.5], "bonds_at_the_saddle": "C–H 1.60 Å", "log10_prefactor": 14.3}, {"step": "CH3CH2OH* → CH3CH2O* + H*", "rev-vdW-DF2": [-0.64, 0.85, 5.8, 7.0, 7.9], "r²SCAN+rVV10": [-0.87, 0.93, 5.0, 6.3, 7.3], "optB88-vdW": [-0.61, 0.89, 5.4, 6.7, 7.6], "RPBE": [-0.35, 0.97, 4.5, 6.0, 7.0], "bonds_at_the_saddle": "O–H 1.51 Å", "log10_prefactor": 14.5}], "CH2CHCH2*": [{"step": "CH2CHCH2* → CH2CHCH* + H*", "values": "as above"}]}, "the_precursor_alone": {"about": "One dose and purge of the precursor on the clean face at 400 °C, in rev-vdW-DF2's simulation.", "gases_given_off_less_taken_up_per_nm2": {"C2H2(g)": 24, "H2(g)": 24, "Ni(CH2CHCH2)2(g)": -9.5}, "left_on_each_nm2": {"C2*": 4.7, "C*": 0.093}, "one_of_its_routes": "Ni(CH2CHCH2)2(g) → Ni(s) + 3 C2H2(g) + 2 H2(g)", "steps": [{"step": "Ni(CH2CHCH2)2(g) → Ni(CH2CHCH2)2*", "values": "as above"}, {"step": "Ni(CH2CHCH2)2* → Ni(CH2CHCH2)(CH2CHCH)* + H*", "values": "as above"}, {"step": "Ni(CH2CHCH2)(CH2CHCH)* → Ni(CH2CHCH2)* + CH2CHCH*", "values": "as above"}, {"step": "Ni(CH2CHCH2)* → Ni* + CH2CHCH2*", "values": "as above"}, {"step": "CH2CHCH2* → CH2CHCH* + H*", "values": "as above"}, {"step": "CH2CHCH* → CHCHCH* + H*", "times": "2", "values": "as above"}, {"step": "CHCHCH* → C2H2* + CH*", "times": "2", "values": "as above"}, {"step": "2 CH* → C2H2*", "values": "as above"}, {"step": "C2H2* → C2H2(g)", "times": "3", "values": "as above"}, {"step": "2 H* → H2*, with no saddle by assumption", "times": "2", "values": "as above"}, {"step": "H2* → H2(g)", "times": "2", "values": "as above"}, {"step": "Ni* → Ni(s)", "values": "as above"}]}, "by_thermodynamics": {"about": "Each reactant's most favourable overall reaction by itself or with the film, whatever its rate, among the calculated solids and this network's gases, by rev-vdW-DF2's free energy at 300 °C.", "Ni(CH2CHCH2)2": {"reaction": "Ni(CH2CHCH2)2(g) → Ni(s) + 7/2 C(s) + 5/2 CH4(g)", "electronic energy, and free energy at 200, 300 and 400 °C with each gas at 1 bar, in eV": {"rev-vdW-DF2": [-3.86, -4.63, -4.77, -4.91], "r²SCAN+rVV10": [-4.01, -4.77, -4.92, -5.06], "optB88-vdW": [-3.89, -4.66, -4.8, -4.94], "RPBE": [-3.27, -4.04, -4.18, -4.32]}, "agreement": "The functionals agree on the sign at 300 °C, where they differ by up to 0.74 eV, or 16% of its mean size."}, "CH3CH2OH": {"reaction": "CH3CH2OH(g) → 1/2 CO2(g) + 3/2 CH4(g)", "electronic energy, and free energy at 200, 300 and 400 °C with each gas at 1 bar, in eV": {"rev-vdW-DF2": [-0.68, -1.36, -1.48, -1.6], "r²SCAN+rVV10": [-0.68, -1.36, -1.48, -1.6], "optB88-vdW": [-0.71, -1.4, -1.52, -1.63], "RPBE": [-0.92, -1.61, -1.72, -1.84]}, "agreement": "The functionals agree on the sign at 300 °C, where they differ by up to 0.24 eV, or 15% of its mean size."}}, "decomposition_in_the_gas": {"method": "Single points in Gaussian bases in our DFT code, on PBE0-D3(BJ) structures, for the single steps that a search with the learned potential OrbMol-v2 found likeliest. Saddles have transition-state theory's rates, and bonds that break without one a ceiling, from rejoining at every collision. The rates are for 10 Pa of the vapour in 100 Pa of N2, and are forward ones alone, so less is lost where the products rejoin. Surfaces, chains and routes of several steps aren't counted, and can be far faster. Against 5 measured rates of silanes' and aluminium alkyls' eliminations at high pressure, the rates were off by a mean factor of 18.1 in ωB97M-V, 19.8 in PBE0-D3(BJ) and 86.0 in r²SCAN-D4. As free-energy barriers, in ωB97M-V, 8 differences between them of over 0.2 eV (0.68 on average) were 29% off, and 100% had the right sign. So ωB97M-V missed our pass mark (tenfold, with differences under 50% off and 85% right in sign). No transition metal's rate was checked, nor the slowing at low pressure. These rates aren't in the simulation.", "Ni(CH2CHCH2)2": {"fastest_at_400_°C": "Ni(CH2CHCH2)2 → Ni + CH2CHCH2CH2CHCH2", "doubts": ["Some of these results are doubtful; see the notes after them."], "log10 of a ceiling on the calculated channels' forward rate per second at 200, 300 and 400 °C": {"ωB97M-V": [-9.1, -4.5, -1.2], "PBE0-D3(BJ)": [-11.0, -6.0, -2.5], "r²SCAN-D4": [-18.6, -11.8, -7.0], "ωB97M(2)": [-25.7, -17.7, -12.1], "CCSD(T)": [-18.4, -12.1, -7.7]}, "notes_on_the_results": {"doubts": ["The fastest channel, Ni(CH2CHCH2)2 → Ni + CH2CHCH2CH2CHCH2, needs a change of spin, so its real rate may be lower by many powers of ten.", "ωB97M-V's energy of Ni(CH2CHCH2)2 → Ni + CH2CHCH2CH2CHCH2 is 84 kJ/mol below CCSD(T)'s 334 (both electronic), so the main value is unsure.", "The energy of Ni(CH2CHCH2)2 → Ni + CH2CHCH2CH2CHCH2 by ωB97M(2) lies 66 kJ/mol outside the other functionals' 250 to 357 (all electronic). Either side may be wrong."]}}, "CH3CH2OH": {"fastest_at_400_°C": "CH3CH2OH → C2H4 + H2O", "log10 of the calculated channels' forward rate per second at 200, 300 and 400 °C": {"ωB97M-V": [-16.4, -11.2, -7.5], "PBE0-D3(BJ)": [-16.1, -10.9, -7.2], "r²SCAN-D4": [-14.7, -9.7, -6.2], "ωB97M(2)": [-16.9, -11.6, -7.8], "CCSD(T)": [-17.1, -11.8, -7.9]}}}}, "simulated_growth": {"about": "Simulated every 25 °C. Growth is the metal's atoms a nm² in the last cycle, and counts from 0.15. It's unlimited, as in chemical vapour deposition, if it's over 30 or if a dose of the precursor by itself still deposits over a quarter as much after 200 to 1,900 s of it, on the shared steps, which lack any traps or routes that this cycle's add. That deposit may then still be changing, by tenfold or more. What one reactant deposits otherwise is named at about that share, and etching is a net loss of the metal. Such rates assume an endless supply of gas. Self-limited growth needn't be saturated, since the cycle may clear the residues that stop a reactant by itself. A window is where growth is self-limited, the metal's share of the deposit is within 9 at.% of the film's, the precursor doesn't go on depositing with its residues, and no foreign solid is named. One is named only if it's favoured at the end of every dose (in unlimited growth, of the precursor's), among the elements and the incomplete set of compounds, nearly all binary, that were calculated. The face also has to hold over one atom a nm² of each of its foreign elements, even if only in whole ligands, so a solid may be favoured within a window too. Of several, the one that gains most for each of its atoms is named, though another may be more stable. All four functionals put every checked deposition from a halide, a carbonyl or RuO4 too far uphill, by about half of its enthalpy's mean size, so a lack of growth, or etching, may be false even where they agree.", "doubt": "With no Hubbard U, rev-vdW-DF2 forms NiO from its elements with a static energy of -1.50 eV, 40% less in size than r²SCAN+rVV10's -2.51, so it may miss an oxide. The precursor's carbon has no sink in the model's main runs, so any that stays shuts the face, and limits the growth by assumption. A lack of deposition by the precursor alone, or a window's upper end, is therefore no sign that it's stable. In the other limit, if its carbon can also become graphite with no barrier, which may be too easy, the precursor alone first goes on depositing at 150 °C in rev-vdW-DF2. Only bare C atoms and chains become graphite, so any other fragments can jam the face, and delay that by over 100 K.", "rev-vdW-DF2": {"outcomes": {"50 to 200 °C": "no growth of Ni, with solid C favoured", "225 to 400 °C": "unlimited growth, with solid C favoured", "425 to 475 °C": "unlimited growth, with solid C favoured; the precursor by itself deposits more if its residues can form Ni3C (which is unstable to its elements at 300 °C, and so stands for an impure film)", "500 to 650 °C": "unlimited growth, with solid C favoured"}, "°C": [100, 150, 200, 250, 300, 350, 400], "Ni in a cycle": [0, 0.017, 0.085, 0.33, 0.86, 3.1, 7.0], "Ni from the precursor alone, with no sink for its carbon": [0, 0.011, 0.11, 0.49, 1.3, 3.2, 7.0], "Ni from the precursor alone, if its residues can form solids, and its carbon graphite, with no barrier": [0, 0.76, 9.8, 160, 1800, 14000, 76000], "C left in broken ligands by its first dose": [10, 11, 9.6, 9.5, 9.5, 9.5, 9.5], "at_200_°C_where_the_cycles_give_no_growth": {"left_on_each_nm2": {"CHC*": 4.0, "C2*": 0.61, "C2H2*": 0.14}, "most_limiting_step": "C2H2* → C2H2(g), in the dose and purge of Ni(CH2CHCH2)2. Its barrier on the bare face is 2.83 eV. Made ten times faster both ways, it raises the growth a few cycles later from 0.085 to 0.36, the most of 10 tried that pile up no residue. Over the last 20 of 200 more cycles the mean growth is 0.36 with that haste, and 0.085 without."}}, "r²SCAN+rVV10": {"outcomes": {"50 to 300 °C": "no growth of Ni, with solid C favoured", "325 to 650 °C": "unlimited growth, with solid C favoured"}, "°C": [100, 150, 200, 250, 300, 350, 400], "Ni in a cycle": [0, 0, 0.0063, 0.023, 0.12, 1.1, 2.2], "Ni from the precursor alone, with no sink for its carbon": [0, 0, 0.0081, 0.043, 0.26, 1.2, 2.2], "Ni from the precursor alone, if its residues can form solids, and its carbon graphite, with no barrier": [0, 0.62, 8.5, 140, 1700, 13000, 74000], "C left in broken ligands by its first dose": [10, 11, 9.7, 9.5, 9.5, 9.5, 9.5], "at_300_°C_where_the_cycles_give_no_growth": {"left_on_each_nm2": {"C2*": 4.5, "CHC*": 0.24}, "most_limiting_step": "C2H2* → C2H2(g), in the dose and purge of Ni(CH2CHCH2)2. Its barrier on the bare face is 2.99 eV. Made ten times faster both ways, it raises the growth a few cycles later from 0.12 to 2.5, the most of 10 tried that pile up no residue. Over the last 20 of 200 more cycles the mean growth is 2.5 with that haste, and 0.12 without."}}, "optB88-vdW": {"outcomes": {"50 to 175 °C": "no growth of Ni, with solid C favoured", "200 to 650 °C": "unlimited growth, with solid C favoured"}, "°C": [100, 150, 200, 250, 300, 350, 400], "Ni in a cycle": [0.0084, 0.052, 0.17, 1.1, 12, 46, 75], "Ni from the precursor alone, with no sink for its carbon": [0, 0.051, 0.25, 2.0, 14, 46, 75], "Ni from the precursor alone, if its residues can form solids, and its carbon graphite, with no barrier": [0.0069, 0.29, 5.3, 67, 790, 6300, 36000], "C left in broken ligands by its first dose": [13, 11, 9.5, 9.5, 9.5, 9.5, 9.5], "at_175_°C_where_the_cycles_give_no_growth": {"left_on_each_nm2": {"CHC*": 4.2, "C2*": 0.32, "C2H2*": 0.24}, "most_limiting_step": "Ni(CH2CHCH2)2* → Ni(CH2CHCH2)(CH2CHCH)* + H*, in the dose and purge of Ni(CH2CHCH2)2. Its barrier on the bare face is 0.57 eV. Made ten times faster both ways, it raises the growth a few cycles later from 0.085 to 0.38, the most of 10 tried that pile up no residue. Over the last 20 of 200 more cycles the mean growth is 0.38 with that haste, and 0.085 without."}}, "RPBE": {"outcomes": {"50 to 100 °C": "no growth of Ni", "125 to 650 °C": "no growth of Ni, with solid C favoured"}, "°C": [100, 150, 200, 250, 300, 350, 400], "Ni in a cycle": [0, 0, 0, 0, 0.0069, 0.012, 0.02], "Ni from the precursor alone, with no sink for its carbon": [0, 0, 0, 0, 0.0069, 0.012, 0.02], "Ni from the precursor alone, if its residues can form solids, and its carbon graphite, with no barrier": [0, 0, 0.0061, 0.011, 0.019, 0.031, 0.047], "C left in broken ligands by its first dose": [0.0079, 0.019, 0.036, 0.067, 0.11, 0.18, 0.27], "at_400_°C_where_the_cycles_give_no_growth": {"left_on_each_nm2": {"C2*": 2.5, "C*": 0.074}, "most_limiting_step": "Ni(CH2CHCH2)2* → Ni(CH2CHCH2)* + CH2CHCH2*, in the dose and purge of Ni(CH2CHCH2)2. Its barrier on the bare face is 0.33 eV. Made ten times faster both ways, it raises the growth a few cycles later from 0.02 to 0.17, the most of 10 tried that pile up no residue. Over the last 20 of 200 more cycles the mean growth is 0.17 with that haste, and 0.02 without."}}, "rev-vdW-DF2, if every adsorbate crowds every other": {"50 to 175 °C": "no growth of Ni, with solid C favoured", "200 to 650 °C": "unlimited growth, with solid C favoured"}}, "one_simulated_cycle": {"about": "Cycle 11 of rev-vdW-DF2's simulation at 225 °C, on each nm². Only the largest amounts are given.", "doses": [{"dose": "Ni(CH2CHCH2)2", "gases_given_off_less_taken_up": {"C2H2(g)": 0.57, "Ni(CH2CHCH2)2(g)": -0.19, "H2(g)": 0.18}, "left_after_its_purge": {"CHC*": 3.7, "C2*": 0.9, "C2H2*": 0.1}}, {"dose": "CH3CH2OH", "gases_given_off_less_taken_up": {"H2(g)": 0.2}, "left_after_its_purge": {"CHC*": 3.4, "C2*": 1.3, "C2H2*": 0.063}}]}, "simulated_window_up_to_400_°C": {"rev-vdW-DF2": "none", "r²SCAN+rVV10": "none", "optB88-vdW": "none", "RPBE": "none", "agreement": "No functional has one.", "rev-vdW-DF2, if every adsorbate crowds every other": "none"}}